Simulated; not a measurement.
{"formula": "In2TaF8", "space_group": "P-1", "property": "Bader charges", "method": {"name": "r²SCAN+rVV10, with Bader's analysis of the density", "program": "our DFT code", "known_error": "In our tests on over 100 crystals, our DFT code's and VASP's mean charges of an element differed by 0.01 e in the median, and by about 0.3 e at most, in perchlorates, where our DFT code's match a calculation with all the electrons."}, "notes": ["Sites are numbered by element in the order of the structure's list, and are given only where an element's atoms differ by 0.05 e or more.", "A Bader charge is not an oxidation state: in a salt it's usually smaller, and in an alloy it also counts how the atoms share the space.", "Our own script averages the atoms' charges, and gives any maximum of the density on a bond between two like atoms of a non-metal or metalloid to those atoms.", "Electrons between the atoms, as in an electride, count as an atom's unless the density has a maximum there.", "The values leave out spin–orbit coupling."], "caution": "The crystal's structure or ground state is in some doubt; see the notes after the results.", "values": {"mean_charges_e": {"In": 1.28, "Ta": 3.28, "F": -0.73}, "charges_of_unlike_sites_e": {"F1": -0.7, "F2": -0.78, "F3": -0.72, "F4": -0.71}, "mean_basin_volumes_Å3": {"In": 20.9, "Ta": 8.6, "F": 15.0}}, "structure": {"cell": {"a": 4.535, "b": 5.954, "c": 7.485, "alpha": 65.83, "beta": 82.91, "gamma": 69.51}, "sites": [["In", "2i", 0.3647, 0.2819, 0.4464], ["Ta", "1a", 0, 0, 0], ["F", "2i", 0.0831, 0.1338, 0.1715], ["F", "2i", 0.1835, 0.6225, 0.527], ["F", "2i", 0.302, 0.117, 0.8186], ["F", "2i", 0.3064, 0.6629, 0.1322]], "relaxed_in": "r²SCAN+rVV10", "starting_structure": "a calculated one from the Alexandria database"}, "ground_state": {"method": "r²SCAN+rVV10", "program": "our DFT code", "energy_above_hull_meV_per_atom": 72, "magnetic_order": "none"}, "notes_on_the_results": {"notes": ["The remaining notes are on the crystal's structure and ground state.", "The crystal's relaxation moved far from the starting structure.", "The ground state's Fermi level lies about 1.4 eV above a gap of about 1.6 eV, with 1 electron between them for every 11 atoms, and about 0.5 eV below a gap of about 0.5 eV, with 1 hole between them for every 11 atoms.", "In our runs, under 1% of the halogen-rich crystals that began from a measured structure were metals without moments. So the real crystal may distort, split its valences or take moments, and have a gap, though HSE06 seldom opened one in such a metal's own structure."]}, "run_times": {"this_property": ["Our DFT code, r²SCAN+rVV10 single point with Bader charges (11 atoms, 528 k-points): 22 s on 16 vCPUs (AMD EPYC)."]}}